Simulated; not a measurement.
{"formula": "Ti6In2C", "space_group": "Fm-3m", "property": "plasma frequency and Fermi velocity", "method": {"name": "r²SCAN", "program": "The DFT code and BoltzTraP2 26.3.1", "known_error": "In our tests on 28 metals, its plasma frequencies missed the measured ones by 13% in the median and were mostly too high, most of all in the magnets Fe and FeSn, at 1.7 and 2.6 times the measured."}, "notes": ["BoltzTraP2 interpolated the bands from 56 irreducible k-points. The sums over the Fermi surface are at 300 K, without spin–orbit coupling. The plasma frequency is Drude's, unscreened. All electrons are taken to have one mean free path λ, which isn't calculated. Correlations that make electrons heavier are left out.", "These are the figures of the magnetic order that is given, and can change much with that order.", "The remaining notes are on the crystal's structure and ground state.", "r²SCAN can give a metal moments that are too large, or that the real one lacks, and can choose the wrong order."], "values": {"plasma_frequency_eV": 2.26, "rms_fermi_velocity_1e5_m_per_s": 1.96, "resistivity_times_mean_free_path_1e-16_ohm_m2": 21.4, "spin_polarisation_of_current_percent": -14}, "structure": {"cell": {"a": 8.427}, "sites": [["Ti", "24e", 0.2524, 0, 0], ["In", "8c", 0.25, 0.25, 0.25], ["C", "4a", 0, 0, 0]], "relaxed_in": "r²SCAN", "starting_structure": "a calculated one from the Alexandria database"}, "ground_state": {"method": "r²SCAN", "program": "dft", "energy_above_hull_meV_per_atom": 30, "magnetic_order": "ferromagnetic"}, "notes_on_the_results": {"notes": ["The mean plasma frequency is 1.49 eV for the majority spin and 1.71 eV for the minority spin, which add in squares. In these sums the two spins have 0.44 and 0.41 states per eV and atom, with root-mean-square velocities of 1.79 and 2.13 × 10⁵ m/s. With one relaxation time, the current's spin polarisation is 14%, in favour of the minority spin."]}, "run_times": {"this_property": ["r²SCAN single point with band energies (9 atoms, 864 k-points, bands at 29 k-points, spin-polarised): 24 s on 4 vCPUs (AMD EPYC).", "r²SCAN single point with band energies, 2 runs (9 atoms, 864 k-points, spin-polarised): 8 s (bands at 56 k-points) and 23 s (bands at 320 k-points) on 16 vCPUs (AMD EPYC).", "BoltzTraP2, band interpolation and Boltzmann transport, 2 runs (9 atoms): 10 s (11 bands, 29 irreducible k-points) and 11 s (10 bands, 56 irreducible k-points) on 4 vCPUs (AMD EPYC).", "Together these used 11 vCPU-minutes."]}}